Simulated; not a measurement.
{"formula": "MgGa8", "space_group": "I4/mmm", "property": "orbital make-up of the electronic states", "method": {"name": "r²SCAN, with Löwdin's projections of the states", "program": "our DFT code", "known_error": "In our tests on 61 crystals, our DFT code and VASP agreed within 0.05 eV on a centre and 1 point on a share nine times in ten, but another choice of orbitals often changes a share by 10 to 60% of itself, and typically moves a centre by 0.1 eV, or by 0.3 for an early metal's d and 0.7 for a metal's p."}, "notes": ["Our DFT code projects the states on free atoms' orbitals, made orthogonal by Löwdin's method, and our own script averages over energy, so counts and shares are approximate.", "A shell's centre is the mean energy of the middle 80% of its filled states, over all its element's atoms, and its marks are the means around their 10% and 90% points. Its count includes its share of the bonds, so a formally empty shell has one too.", "Energies are from the Fermi level, and states are counted down to −17 eV. A shell may have gaps between its marks, so its centre is a mean and needn't be a level. Weight in a distant band can pull a mark far out, and the centre too.", "Densities of states are of both spins, and are converged to about 5%, except beside narrow peaks and in dips. Those at the Fermi level are averaged over about 0.1 eV, so beside a steep edge they take in its tail.", "The rest of the states lies in shells that aren't named, such as most elements' outer s, or in no orbital, as between the atoms. Most metals' empty p shells aren't projected on, so their neighbours' counts and shares take in part of that weight."], "caution": "The crystal's structure or ground state is in some doubt; see the notes after the results.", "values": {"filled_shells": {"Ga 4s": {"electrons_per_atom": 1.3, "centre_eV": -5.32, "lower_mark_eV": -10.0, "upper_mark_eV": -1.1}, "Ga 4p": {"electrons_per_atom": 1.9, "centre_eV": -4.31, "lower_mark_eV": -9.3, "upper_mark_eV": -0.8}}, "states_at_the_fermi_level_per_eV_per_atom": 0.35, "mean_states_per_eV_per_atom_in_ranges_from_the_fermi_level": {"−1.5 to 0 eV": 0.36, "−0.3 to 0 eV": 0.36, "0 to 0.3 eV": 0.34, "0 to 1.5 eV": 0.38}, "shares_at_the_fermi_level_percent": {"Ga 4p": 64, "Ga 4s": 30, "the rest": 6}, "states_at_the_fermi_level_per_eV_per_atom_of_its_element": {"Ga 4s": 0.12, "Ga 4p": 0.25}}, "structure": {"cell": {"a": 8.966, "c": 4.011}, "sites": [["Mg", "2a", 0, 0, 0], ["Ga", "8h", 0.3302, 0.3302, 0], ["Ga", "8i", 0.3343, 0, 0]], "relaxed_in": "r²SCAN", "starting_structure": "a calculated one from the Alexandria database"}, "ground_state": {"method": "r²SCAN", "program": "our DFT code", "energy_above_hull_meV_per_atom": 119, "magnetic_order": "none"}, "notes_on_the_results": {"notes": ["Within 1.5 eV of the Fermi level the density of states, per eV and atom and averaged over about 0.1 eV, is highest (0.43) at +0.85 eV. Within 1.5 eV of the Fermi level it is lowest (0.33) at −0.35 eV.", "The remaining notes are on the crystal's structure and ground state.", "The crystal's relaxation moved far from the starting structure."]}, "run_times": {"this_property": ["Our DFT code, r²SCAN single point with density of states (9 atoms, 10×10×10 k-mesh, 18×18×18 k-mesh for the density of states): 27 s on 16 vCPUs (AMD EPYC)."]}}